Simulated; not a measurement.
{"formula": "Cs2In2(Te4O10)(TeO3)2", "space_group": "P-1", "property": "electronic permittivity and Born charges", "method": {"name": "HSE06 perturbation theory, with the ions held, on the structure from r²SCAN", "program": "dft", "known_error": "In our tests of HSE06 on 19 crystals without moments, the electronic permittivity was typically 2% from the measured one, and at worst 35% too low."}, "notes": ["Those differ slightly, which adds to the error of any difference between the runs, and can by itself fail a check.", "The indices and the reflectance, at normal incidence, hold well below the gap and above the vibrations, and the polarisability is by Clausius and Mossotti's relation. A single permittivity is a mean over directions, and the single index and the reflectance follow from the mean electronic permittivity. The principal indices are listed lowest first, and the birefringence is their spread.", "Tensors have x along a and y in the plane of a and b, and a Born tensor is that of the atom at its site's listed position, with a row for each direction of the field. An element's sites are numbered in the structure's order.", "The structure's stability wasn't tested in HSE06.", "The values leave out spin–orbit coupling.", "The remaining notes are on the crystal's structure and ground state.", "The gap in r²SCAN is typically 20 to 30% too narrow, by our tests."], "caution": "Some of these results are doubtful; see the notes after them.", "structure": {"cell": {"a": 5.831, "b": 7.849, "c": 11.349, "alpha": 79.27, "beta": 89.44, "gamma": 70.03}, "sites": [["Cs", "2i", 0.1743, 0.6128, 0.3385], ["In", "1a", 0, 0, 0], ["In", "1f", 0.5, 0, 0.5], ["Te", "2i", 0.0721, 0.8276, 0.6524], ["Te", "2i", 0.2191, 0.5136, 0.9206], ["Te", "2i", 0.4856, 0.0227, 0.1655], ["O", "2i", 0.1108, 0.4708, 0.1016], ["O", "2i", 0.1683, 0.222, 0.4278], ["O", "2i", 0.1724, 0.7611, 0.9194], ["O", "2i", 0.2278, 0.5778, 0.7341], ["O", "2i", 0.2413, 0.127, 0.9025], ["O", "2i", 0.2761, 0.8928, 0.1477], ["O", "2i", 0.2884, 0.8168, 0.5296], ["O", "2i", 0.4076, 0.0775, 0.6733]], "relaxed_in": "r²SCAN", "starting_structure": "a measured one from the Crystallography Open Database"}, "values": {"electronic_permittivity": 3.37, "refractive_index": 1.84, "principal_refractive_indices": [1.736, 1.849, 1.919], "birefringence": 0.182, "reflectance_below_the_gap": 0.087, "electronic_polarisability_Å3_per_formula_unit": 50.5, "electronic_permittivity_tensor": [[3.44, 0.12, -0.09], [0.12, 3.06, -0.1], [-0.09, -0.1, 3.61]], "born_charges_e": [{"site": "Cs", "mean": 1.4, "tensor": [[1.27, 0.13, -0.05], [0.12, 1.53, 0.02], [0.03, 0.08, 1.39]]}, {"site": "In1", "mean": 3.66, "tensor": [[4.33, 0.4, 0.55], [-0.13, 3.45, 0.87], [-0.12, 0.14, 3.19]]}, {"site": "In2", "mean": 3.86, "tensor": [[4.41, -0.05, 0.23], [-0.05, 2.54, 0.06], [-0.4, -0.41, 4.64]]}, {"site": "Te1", "mean": 3.06, "tensor": [[3.09, 0.28, -0.22], [0.06, 2.28, -0.71], [0.26, -1.02, 3.81]]}, {"site": "Te2", "mean": 3.71, "tensor": [[3.04, 0.46, -0.91], [0.85, 3.4, -1.05], [-1.19, -0.18, 4.67]]}, {"site": "Te3", "mean": 2.93, "tensor": [[3.36, 0.02, 0.01], [0.03, 2.04, 0.46], [0.16, 0.38, 3.39]]}, {"site": "O1", "mean": -1.78, "tensor": [[-2.28, 0.3, 0.59], [-0.58, -0.97, 0.41], [1.01, -0.16, -2.09]]}, {"site": "O2", "mean": -1.76, "tensor": [[-2.32, -0.22, -0.74], [0.22, -1.26, 0.17], [-0.72, 0.11, -1.72]]}, {"site": "O3", "mean": -1.97, "tensor": [[-1.46, -0.84, 0.02], [-0.17, -2.99, -0.06], [0.05, -0.11, -1.44]]}, {"site": "O4", "mean": -1.98, "tensor": [[-0.85, -0.02, 0.23], [0.07, -1.77, 0.83], [-0.04, 1.66, -3.31]]}, {"site": "O5", "mean": -1.88, "tensor": [[-2.1, 0.52, 0.5], [0.14, -1.86, -0.27], [0.63, -0.6, -1.67]]}, {"site": "O6", "mean": -1.77, "tensor": [[-2.55, -0.76, -0.38], [-0.2, -1.34, -0.05], [-0.46, -0.17, -1.42]]}, {"site": "O7", "mean": -1.86, "tensor": [[-2.18, -0.06, 0.89], [-0.36, -1.12, 0.3], [0.77, 0.04, -2.27]]}, {"site": "O8", "mean": -1.86, "tensor": [[-1.39, 0.02, -0.32], [-0.09, -0.95, -0.51], [-0.25, 0.09, -3.25]]}]}, "ground_state": {"method": "r²SCAN", "program": "dft", "energy_above_hull_meV_per_atom": 0, "magnetic_order": "none"}, "notes_on_the_results": {"notes": ["The field's k-mesh was a little too coarse. So HSE06's response is corrected by two thirds of the change that r²SCAN shows from that mesh to a converged one, since HSE06's electronic permittivity changed by about that share in our tests. Uncorrected, the mean electronic permittivity is 3.34."]}, "run_times": {"this_property": ["HSE06 single point (26 atoms, 6 k-points): 10 s on 16 vCPUs (AMD EPYC).", "HSE06 DFPT permittivity and Born charges with their ground state (26 atoms, 6 k-points): 8.7 min on 16 vCPUs (AMD EPYC).", "r²SCAN DFPT permittivity and Born charges with their ground state (26 atoms, 6 k-points): 2.4 min on 16 vCPUs (Intel Xeon).", "r²SCAN DFPT permittivity and Born charges with their ground state (26 atoms, 24 k-points, further k-points of its own for the field's response): 42 s on 16 vCPUs (Intel Xeon).", "Together these used 3.2 vCPU-hours."]}}